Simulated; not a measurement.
{"material": "amorphous Ge₄₆Te₅₄", "nominal_atomic_percent": {"Ge": 46.0, "Te": 54.0}, "how_its_cells_were_made": "A learned potential (a NEP) cooled 6 melts of about 100 atoms (starting temperature 1200 K) at 0.7 to 6.3 K/ps, under 0.3 GPa, and another, PET-MAD, annealed them. VASP, in r²SCAN+rVV10 without spin, then relaxed each glass's atoms and volume at 0 K. The melts were cooled under a load, which was chosen to bring six trial glasses near their measured densities. So fast a quench leaves more disorder than a real glass has, and the composition may really crystallise or unmix.", "remarks": ["Some of these results are doubtful; see the notes after them."], "cell": "Number 3 of 5. One cell's values scatter about the glass's.", "atoms_in_the_cell": {"Ge": 46, "Te": 54}, "structure": {"method": "A learned potential's quench, last relaxed in r²SCAN+rVV10 by our DFT code.", "cubic_cell_side_angstrom": 14.501, "positions_angstrom": {"Ge": [[8.13, 1.06, 4.94], [10.76, 5.39, 10.51], [8.21, 14.3, 8.72], [7.24, 3.59, 11.52], [6.87, 6.38, 9.08], [4.63, 7.26, 13.31], [5.16, 0.24, 7.09], [10.73, 14.42, 8.4], [3.85, 5.51, 3.35], [12.94, 4.42, 4.5], [5.53, 4.55, 5.07], [12.62, 11.92, 11.44], [2.98, 11.39, 8.24], [1.69, 9.77, 12.02], [0.23, 6.33, 2.8], [9.06, 10.62, 14.35], [5.33, 11.38, 0.46], [2.96, 6.17, 10.12], [10.26, 8.58, 0.69], [8.93, 0.97, 14.0], [9.66, 3.72, 2.75], [0.7, 4.84, 10.34], [10.59, 7.95, 8.44], [7.04, 7.66, 1.98], [4.58, 1.21, 3.72], [13.78, 6.6, 7.34], [4.31, 9.6, 2.29], [14.3, 13.84, 12.09], [12.85, 8.55, 3.51], [13.89, 9.04, 8.17], [2.0, 0.83, 11.7], [0.29, 6.68, 0.22], [5.24, 7.76, 5.67], [1.26, 10.71, 5.06], [14.11, 12.88, 7.3], [12.42, 9.44, 11.84], [12.05, 0.89, 5.31], [0.65, 3.01, 5.23], [12.47, 1.68, 1.18], [5.41, 12.42, 10.56], [1.0, 11.18, 0.23], [5.33, 1.97, 10.46], [11.05, 2.37, 12.96], [3.3, 2.75, 0.34], [9.03, 11.2, 10.54], [0.33, 4.86, 12.89]], "Te": [[3.52, 4.98, 12.39], [3.65, 8.69, 10.43], [4.36, 1.09, 12.88], [3.4, 2.17, 5.85], [5.27, 5.81, 1.08], [1.41, 5.3, 6.59], [7.38, 6.28, 11.64], [1.82, 2.57, 9.68], [2.98, 0.47, 1.84], [2.48, 7.71, 3.6], [6.83, 10.05, 13.14], [7.44, 6.5, 4.48], [6.02, 13.72, 4.64], [9.91, 1.08, 2.07], [10.62, 3.13, 5.39], [2.29, 8.35, 14.31], [7.22, 14.5, 11.17], [13.69, 1.15, 7.35], [12.25, 4.44, 1.94], [7.34, 3.13, 14.11], [14.19, 7.93, 10.7], [12.87, 4.56, 8.85], [6.47, 2.93, 3.12], [9.69, 2.86, 10.62], [12.82, 8.85, 14.44], [2.35, 11.5, 2.64], [10.22, 9.17, 3.22], [6.44, 8.8, 8.01], [9.96, 8.65, 11.15], [1.99, 9.02, 7.09], [11.33, 11.81, 9.08], [12.12, 4.92, 12.96], [10.24, 13.53, 5.83], [1.74, 4.04, 2.67], [3.5, 14.13, 9.61], [9.13, 5.7, 7.93], [13.76, 0.67, 3.37], [3.27, 11.91, 13.27], [8.97, 6.35, 0.43], [13.9, 13.45, 0.16], [0.74, 2.42, 13.88], [2.09, 12.99, 6.1], [8.5, 11.9, 2.05], [11.91, 6.77, 5.43], [0.72, 12.05, 9.68], [5.44, 10.21, 4.65], [13.15, 10.82, 4.9], [7.3, 2.01, 7.48], [6.79, 13.7, 0.73], [8.97, 9.65, 7.22], [12.6, 1.12, 11.15], [4.67, 5.11, 8.38], [6.55, 12.36, 8.03], [10.24, 12.42, 12.74]]}}, "density": {"method": "The volume that VASP's r²SCAN+rVV10 gave after the learned potential's quench.", "known_error": "It was about 4% under the measured density in 32 chalcogenide glasses and films.", "g_per_cm3": 5.57}, "thermal_conductivity": {"method": "Calculated by the harmonic theory of Allen and Feldman, in r²SCAN+rVV10 without spin, by our plane-wave PAW DFT code. That relaxed the cell's atoms again at its volume, to 0.003 eV/Å, and found its force constants by perturbation theory, at 300 eV and Γ. They were interpolated to 4×4×4 wavevectors. The long-ranged forces of the Born charges are left out in this cell, where the filled and empty levels at that k-point, which may be a defect's, lie within 0.5 eV, and the levels there are smeared by 0.05 eV. A mode's diffusivity sums its couplings to the others by the heat flux, and we gave that sum's delta function a Gaussian's standard deviation of 0.32 meV, which is four spacings of the lower half of the modes. The modes have Bose–Einstein statistics, and the structure is frozen at every temperature. Anharmonicity, the long free paths of sound waves, any electrons' heat and a film's interfaces are left out.", "known_error": "It usually reads low, and it failed its check on changes. For about 35 chalcogenide glasses and films at room temperature, it gave a median of about 0.75 of the measured value, and 0.6 to 1.15 for eight in ten. Most bulk selenides read about 0.7, as did Ge₂Sb₂Te₅, the best-measured film, while one laboratory's films and two Te-rich glasses mostly read high. It followed the changes among bulk Ge–Ga–Se glasses, but among like tellurides it did worse than assuming none. Other temperatures are unchecked, and many such glasses soften or crystallise below 600 K.", "at_300_k_w_per_m_k": 0.169, "along_x_y_and_z_at_300_k_w_per_m_k": [0.179, 0.16, 0.169], "by_temperature_w_per_m_k": {"100 K": 0.157, "150 K": 0.164, "200 K": 0.167, "250 K": 0.168, "300 K": 0.169, "400 K": 0.17, "500 K": 0.17, "600 K": 0.171}}, "notes_on_the_results": {"remarks": ["2 of the 6 melts showed Bragg peaks at first, and ended amorphous only when cooled again, faster.", "1 of the 6 melts ended with crystallites or stacked layers, and is left out."]}, "run_times": ["r²SCAN+rVV10 relaxation, perturbation theory and Allen–Feldman sums in our DFT code (100 atoms): 1,024 s on 16 vCPUs (AMD EPYC)."]}